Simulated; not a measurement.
{"series": "Ru(MeCp)2* + O* → Ru(cyclo[C(CH2)CHCHCHCH])(MeCp)* + OH* (MeCp is methylcyclopentadienyl, C6H7) on Ru(0001)", "what_changes": "the layer that covers the face", "about": "These values are gathered from the members' own records, and the series may have further members that aren't given here. A pair of members is compared in the methods that have both. The methods disagree on it if two put it in opposite orders, each by more than any stated margin, and it's otherwise too close to tell if one is within that margin. Signs are counted likewise. A percentage is null where the mean size is within the margin. Agreement between methods doesn't show that they're right.", "quantities": [{"quantity": "the top above the reactants, in eV", "methods_and_checks": ["Plane-wave PAW DFT. rev-vdW-DF2 made the structures and vibrations, from starts that learned potentials proposed, and r²SCAN+rVV10, optB88-vdW and RPBE are single points on those structures. optB88-vdW is close kin to rev-vdW-DF2, so their agreement shows little. RPBE has no dispersion, so it binds large fragments too weakly, to the slab and to each other. A star marks what is adsorbed. Energies are electronic, with no zero-point energy unless they say so. PET-MAD ran with D3 dispersion. A covered cell keeps its whole layer, and no barrier to getting through that is counted. Against 15 barriers of small molecules on Ru, Rh, Ir and NiAl, derived from measurements (three are those of functionals that match molecular beams, one of them RPBE), the mean absolute error was 0.41 eV (46% of the mean size) in rev-vdW-DF2, 0.50 (55%) in r²SCAN+rVV10, 0.35 (39%) in optB88-vdW and 0.16 (18%) in RPBE. On average rev-vdW-DF2 put the 7 from the gas 0.56 eV (77%) too low, the 5 splittings on the surface 0.29 eV (31%) too low and the 3 recombinations 0.28 eV (22%) too high. In rev-vdW-DF2, 29 differences between them of over 0.2 eV (0.87 on average) were 58% off, and 86% had the right sign. So rev-vdW-DF2 missed our pass mark (0.2 eV and 25%, with differences under 50% off and 85% right in sign). RPBE met it. Trends between faces are barely tested. No measured case had a halogen, a precursor or a large ligand, or was on Mo or a silicide. That check is of clean faces. Among spectators only two values were checked, water's binding among O on Ru and CO's barrier to burning among O on Rh (with 0.44 of a layer, against the measured 0.5), and the mean absolute error was 0.18 eV (20% of the mean size) in rev-vdW-DF2, 0.33 (37%) in r²SCAN+rVV10, 0.18 (21%) in optB88-vdW and 0.27 (30%) in RPBE. These are too few for a pass."], "members": [{"member": "none", "rev-vdW-DF2": 1.45, "r²SCAN+rVV10": 1.54, "optB88-vdW": 1.55, "RPBE": 1.68}, {"member": "O*, 12 in the cell, or 7.5 a nm²", "rev-vdW-DF2": 1.62, "r²SCAN+rVV10": 1.7, "optB88-vdW": 1.47, "RPBE": 1.25}], "agreement": {"margin": 0.05, "all methods but RPBE": {"on_each_member's_sign": {"agree": 2, "disagree": 0}, "on_each_pair's_order": {"agree": 0, "disagree": 1}}, "all methods": {"on_each_member's_sign": {"agree": 2, "disagree": 0}, "on_each_pair's_order": {"agree": 0, "disagree": 1}}, "r²SCAN+rVV10 against rev-vdW-DF2": {"on_each_member's_sign": {"agree": 2, "disagree": 0}, "on_each_pair's_order": {"agree": 1, "disagree": 0}, "mean_difference": 0.085, "mean_absolute_difference_as_percent_of_the_mean_size": 5.5, "mean_absolute_difference_in_changes_between_members_as_percent_of_their_mean_size": 5.9}, "optB88-vdW against rev-vdW-DF2": {"on_each_member's_sign": {"agree": 2, "disagree": 0}, "on_each_pair's_order": {"agree": 0, "disagree": 1}, "mean_difference": -0.025, "mean_absolute_difference_as_percent_of_the_mean_size": 8.1, "mean_absolute_difference_in_changes_between_members_as_percent_of_their_mean_size": 147.1}, "RPBE against rev-vdW-DF2": {"on_each_member's_sign": {"agree": 2, "disagree": 0}, "on_each_pair's_order": {"agree": 0, "disagree": 1}, "mean_difference": -0.07, "mean_absolute_difference_as_percent_of_the_mean_size": 19.5, "mean_absolute_difference_in_changes_between_members_as_percent_of_their_mean_size": 352.9}}}]}